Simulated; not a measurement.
{"formula": "NaLiCdTe2", "space_group": "P3m1", "property": "electric field gradients and quadrupole couplings", "method": {"name": "r²SCAN+rVV10", "program": "dft", "known_error": "In our tests on 74 crystals, 83 quadrupole couplings of various elements lay typically 10% from the measured ones, and within 25% four times in five, though small ones can be far off."}, "notes": ["The gradients are for atoms at rest. Vzz is the tensor's principal value of largest size. A coupling is the size of eQVzz/h, for the isotope's tabulated quadrupole moment Q (Stone, IAEA, INDC(NDS)-0833, 2021). A site's number counts its element's sites in the structure's order.", "Spin–orbit coupling is left out, which can move the gradients at and beside Te. In our tests it moved some heavy elements' by next to nothing, and Bi's in Bi₂Se₃ by over half.", "The remaining notes are on the crystal's structure and ground state.", "The gap in r²SCAN+rVV10 is typically 20 to 30% too narrow, by our tests.", "With spin–orbit coupling a gap in r²SCAN+rVV10 is usually too narrow, so it needn't be nearer the real one than the gap without."], "structure": {"cell": {"a": 4.604, "c": 7.642}, "sites": [["Na", "1a", 0, 0, 0], ["Li", "1b", "1/3", "2/3", 0.3257], ["Cd", "1c", "2/3", "1/3", 0.586], ["Te", "1b", "1/3", "2/3", 0.7292], ["Te", "1c", "2/3", "1/3", 0.2213]], "relaxed_in": "r²SCAN+rVV10", "starting_structure": "a calculated one, made by putting other elements into a structure from the Materials Project or the Crystallography Open Database and relaxing it with the learned potential PET-OMat"}, "values": {"sites": {"Na": {"Vzz_1e21_V_per_m2": 0.09, "asymmetry": 0.0, "Vzz_axis": "along c", "isotope": "23Na", "quadrupole_coupling_size_MHz": 0.225, "highest_NQR_line_MHz": 0.113}, "Li": {"Vzz_1e21_V_per_m2": 0.081, "asymmetry": 0.0, "isotope": "7Li", "quadrupole_coupling_size_MHz": 0.078, "highest_NQR_line_MHz": 0.039}, "Cd": {"Vzz_1e21_V_per_m2": -4.22, "asymmetry": 0.0}, "Te1": {"Vzz_1e21_V_per_m2": -14.1, "asymmetry": 0.0}, "Te2": {"Vzz_1e21_V_per_m2": 26.0, "asymmetry": 0.0}}}, "ground_state": {"method": "r²SCAN+rVV10", "program": "dft", "energy_above_hull_meV_per_atom": 0, "magnetic_order": "none"}, "run_times": {"this_property": ["r²SCAN+rVV10 single point with electric field gradients (5 atoms, 320 k-points): 23 s on 4 vCPUs (Intel Xeon)."]}}